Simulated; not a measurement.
{"formula": "Ca3Sn2O7", "space_group": "Cmc2_1", "property": "band gap under pressure", "method": {"name": "r²SCAN, from cells of slightly less and more volume with the shape and atoms relaxed, at 0 K", "program": "dft", "known_error": "In our tests of r²SCAN on nine mostly stiff crystals without moments, the gap's dE/d ln V was on average 1.0 eV from the measured one and its dE/dP 7 meV per GPa, though a soft crystal's error per GPa can be many times that."}, "notes": ["The slopes leave out spin–orbit coupling, which can change them.", "The remaining notes are on the crystal's structure and ground state.", "The gap in r²SCAN is typically 20 to 30% too narrow, by our tests."], "caution": "The crystal's structure or ground state is in some doubt; see the notes after the results.", "values": {"gap_slope_with_pressure_meV_per_GPa": 59.5, "gap_slope_with_log_volume_eV": -8.74, "least_direct_gap_slope_with_log_volume_eV": -8.56, "hydrostatic_bulk_modulus_GPa": 147}, "structure": {"cell": {"a": 19.661, "b": 5.561, "c": 5.72}, "sites": [["Ca", "4a", 0, 0.2362, 0], ["Ca", "8b", 0.1916, 0.2416, 0.1119], ["Sn", "8b", 0.1003, 0.2512, 0.555], ["O", "4a", 0, 0.3542, 0.5934], ["O", "8b", 0.0783, 0.0521, 0.255], ["O", "8b", 0.1212, 0.4483, 0.8524], ["O", "8b", 0.2003, 0.16, 0.5185]], "relaxed_in": "r²SCAN", "starting_structure": "a calculated one from the Materials Project"}, "ground_state": {"method": "r²SCAN", "program": "dft", "energy_above_hull_meV_per_atom": 25, "band_gap_eV": 3.5, "band_gap_with_spin_orbit_eV": 3.5, "magnetic_order": "none"}, "notes_on_the_results": {"notes": ["With 2% less and more volume (steps of 0.02 in ln V), and the shape and atoms relaxed, the pressure changes by +3.07 and −2.80 GPa, which is a bulk modulus of 147 GPa. Each 1% of volume changes a by 0.32%, b by 0.37% and c by 0.31%.", "The r²SCAN gap changes by +177 meV when squeezed and by −173 meV when stretched, so dE/d ln V is −8.74 eV and dE/dP is 59.5 meV per GPa.", "The least direct gap changes by +173 meV when squeezed and by −169 meV when stretched, so its dE/d ln V is −8.56 eV and its dE/dP is 58.3 meV per GPa.", "The remaining notes are on the crystal's structure and ground state.", "Learned potentials relaxed some other structures of this formula and put them higher, and DFT didn't calculate them, so one may still be lower."]}, "run_times": {"this_property": ["r²SCAN relaxation in a fixed cell, 6 runs (24 atoms, 160 k-points): from 28 s (3 steps) to 45 s (5 steps) on 16 vCPUs (AMD EPYC), summing to 3.5 min.", "r²SCAN single point with band energies, 3 runs (24 atoms, 36 k-points): from 16 s (bands at 35 k-points) to 22 s (bands at 54 k-points) on 16 vCPUs (AMD EPYC), summing to 55 s.", "Together these used 71 vCPU-minutes."]}}